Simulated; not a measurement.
{"formula": "NiAuZn6", "space_group": "P4/mmm", "property": "relaxed structure and formation energy", "method": {"name": "r²SCAN", "program": "dft", "known_error": "On alloys and other crystals with few anions or none in our tests, it missed measured formation enthalpies by 0.05 eV per atom and volumes by 1.5% on average. Its competing phases and elements may have used any of our builds. Put on one zero, their energies agreed within 0.13 meV per atom in nine of ten, but about one magnetic run in fifty ended in another state."}, "notes": ["A learned potential took the relaxation's first steps, and DFT finished it. No distortion of lower symmetry was looked for, except any that an order of spins or orbitals brings, so the crystal may be unstable against one.", "The values with spin–orbit coupling rest on a further run, with no atom moved. All the others leave it out.", "The hull is built from a list of measured and predicted phases of these elements, in the same method. Most of those were relaxed by a learned potential and then loosely by DFT, which in a few left the potential's cell as it was.", "In our tests the cohesive energies of 22 transition metals missed by 0.4 eV per atom on average, and a compound carries its elements' errors in proportion.", "The states at the Fermi level are averaged over about 0.1 eV.", "A label such as Zn1 counts that element's sites, in the structure's order.", "The formation energy is relative to ferromagnetic fcc Ni, fcc Au and hcp Zn.", "Our list of phases has no other structure of this formula, so none was compared."], "structure": {"cell": {"a": 3.791, "c": 7.625}, "sites": [["Ni", "1a", 0, 0, 0], ["Au", "1b", 0, 0, 0.5], ["Zn", "1c", 0.5, 0.5, 0], ["Zn", "1d", 0.5, 0.5, 0.5], ["Zn", "4i", 0, 0.5, 0.2325]], "relaxed_in": "r²SCAN", "before_relaxation": {"source": "a calculated one from the Alexandria database", "space_group": "P4/mmm", "cell": {"a": 3.914, "c": 7.512}, "sites": [["Ni", "1a", 0, 0, 0], ["Au", "1b", 0, 0, 0.5], ["Zn", "1c", 0.5, 0.5, 0], ["Zn", "1d", 0.5, 0.5, 0.5], ["Zn", "4i", 0, 0.5, 0.2323]]}}, "values": {"formation_energy_eV_per_atom": -0.145, "energy_above_hull_meV_per_atom": 49, "cohesive_energy_eV_per_atom": 2.26, "band_gap_eV": 0.0, "states_at_fermi_level_per_eV_per_atom": 0.24, "unenhanced_sommerfeld_coefficient_mJ_per_K2_per_mol_of_atoms": 0.58, "density_g_per_cm3": 9.82, "volume_Å3_per_atom": 13.7, "magnetic_order": "none", "formation_energy_with_spin_orbit_eV_per_atom": -0.15, "band_gap_with_spin_orbit_eV": 0.0, "states_at_fermi_level_with_spin_orbit_per_eV_per_atom": 0.24, "dimensions_of_bonding": 3, "is_polar": false, "nearest_neighbours_Å": {"Ni–Zn": 2.6, "Zn–Zn": 2.6, "Au–Zn": 2.68}, "neighbours": {"Ni": "12 Zn (8 at 2.60 and 4 at 2.68 Å) [cuboctahedron]", "Au": "12 Zn (4 at 2.68 and 8 at 2.78 Å) [cuboctahedron]", "Zn1": "8 Zn at 2.60 Å and 4 Ni at 2.68 Å [cuboctahedron]", "Zn2": "4 Au at 2.68 Å and 8 Zn at 2.78 Å [cuboctahedron]", "Zn3": "2 Ni at 2.60 Å, 8 Zn (2 at 2.60, 4 at 2.68 and 2 at 2.78 Å) and 2 Au at 2.78 Å [cuboctahedron]"}, "shortest_distances_of_other_pairs_Å": {"Ni–Ni": 3.79, "Au–Au": 3.79, "Ni–Au": 3.81}, "lowest_mixture_of_other_formulas": [{"formula": "Ni16Zn53", "space_group": "Cmce", "share_of_atoms": 0.539, "formation_energy_eV_per_atom": -0.201, "structure_is_from": "the Materials Project"}, {"formula": "AuZn3", "space_group": "Pm-3n", "share_of_atoms": 0.396, "formation_energy_eV_per_atom": -0.18, "structure_is_from": "the Materials Project"}, {"formula": "Au2Zn3", "space_group": "Cmcm", "share_of_atoms": 0.065, "formation_energy_eV_per_atom": -0.211, "structure_is_from": "Alexandria"}], "energy_above_that_mixture_meV_per_atom": 49}, "notes_on_the_results": {"notes": ["No lower state came from starting with parallel or opposed spins."]}, "run_times": {"relaxation_and_ground_state": ["The learned potential PET-OMat, first guess at the structure, which DFT may not use (8 atoms): 9 s on 4 vCPUs (AMD EPYC).", "r²SCAN single point, 12 runs: from 7 s (8 atoms, 294 k-points, light settings) to 42 s (16 atoms, 196 k-points, spin-polarised, light settings) on 4 vCPUs, summing to 3.0 min.", "r²SCAN single point (16 atoms, 192 k-points, spin-polarised, light settings): 15 s on 16 vCPUs (AMD EPYC).", "r²SCAN relaxation (8 atoms, 384 k-points, 6 steps): 22 s on 4 vCPUs (AMD EPYC).", "r²SCAN relaxation (8 atoms, 810 k-points, 6 steps): 11 s on 16 vCPUs (AMD EPYC).", "r²SCAN single point with band energies (8 atoms, 432 k-points, bands at 175 k-points): 37 s on 4 vCPUs (Intel Xeon).", "r²SCAN single point with density of states (8 atoms, 216 k-points, 1,728-point k-mesh for the density of states): 16 s on 4 vCPUs (AMD EPYC).", "r²SCAN+SOC single point with density of states (8 atoms, 216 k-points, 1,728-point k-mesh for the density of states): 20 s on 16 vCPUs (AMD EPYC).", "Together these used 30 vCPU-minutes."]}}